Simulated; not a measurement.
{"formula": "La4MgFe", "space_group": "F-43m", "property": "magnetic ground state among collinear orders", "method": {"name": "r²SCAN", "program": "dft", "known_error": "On metals of V to Ni other than oxides and halides in our tests, it told rightly whether a magnet has a net moment or is an antiferromagnet in 82 of 96, made strong magnets' net moments 14% too large on average, and gave moments to 13 of 22 that have no magnetic order."}, "notes": ["The moments are spins alone, and a site's is that within a sphere whose radius is about 0.4 of its atom's shortest bond.", "A label such as La1 counts that element's sites, in the structure's order.", "r²SCAN puts the magnetic metals Cr, Fe and Co too low in energy beside many of their compounds, so one that has been made can seem unstable, most of all where that element is among its competing phases.", "r²SCAN can give a metal moments that are too large, or that the real one lacks, and can choose the wrong order."], "caution": "Some of these results are doubtful; see the notes after them.", "values": {"magnetic_order": "antiferromagnetic", "kind_of_order_is_decided_in_this_method": true, "net_moment_μB_per_formula_unit": 0.0, "site_moments_μB": {"La1": [0.1, -0.1], "La2": [0.16, -0.16, 0.0], "La3": [0.18, -0.18, 0.0], "Fe": [2.37, -2.37]}, "list_of_orders": [{"order": "the ground state's order (spins opposed in 2/3 of the Fe–Fe pairs at 4.60 Å and 2/3 at 5.56 Å)", "energy_meV_per_magnetic_atom": -11.0}, {"order": "spins opposed in none of the Fe–Fe pairs at 4.60 Å and 2/3 at 5.56 Å", "energy_meV_per_magnetic_atom": -8.1}, {"order": "spins opposed in half of the Fe–Fe pairs at 4.60 Å and half at 5.56 Å", "energy_meV_per_magnetic_atom": -5.0}, {"order": "parallel spins", "energy_meV_per_magnetic_atom": 0}]}, "structure": {"cell": {"a": 14.37}, "sites": [["La", "16e", 0.0955, 0.0955, 0.0955], ["La", "24f", 0.3087, 0, 0], ["La", "24g", 0.5613, 0.25, 0.25], ["Mg", "16e", 0.3272, 0.3272, 0.3272], ["Fe", "16e", 0.8857, 0.8857, 0.8857]], "relaxed_in": "r²SCAN", "starting_structure": "a guess, made by putting other elements into another crystal's structure, and relaxing or resizing it with learned potentials"}, "ground_state": {"method": "r²SCAN", "program": "dft", "energy_above_hull_meV_per_atom": 89}, "notes_on_the_results": {"notes": ["By their coarse meshes of k-points, the list's energies can be several meV off.", "Spins are opposed in 2/3 of the Fe–Fe pairs at 4.65 Å and in 2/3 at 5.52 Å. The spins form alternating (100) layers, 3.3 to 3.9 Å apart.", "This is the lowest state found from ten collinear starts. The list's distances and energies, per Fe, are from rougher runs with fewer k-points, on the structure relaxed from parallel spins. With the two compared states relaxed and with the full k-points, this state lies 13.7 meV per Fe below parallel spins. The list leaves out further states, from +7.2 up.", "In its magnetic order, a distortion strains the crystal by up to 0.2% and shifts atoms by up to 0.03 Å, which is averaged out in the structure that is given."]}}